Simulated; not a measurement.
{"formula": "YNbO4", "space_group": "I4_1/a", "property": "point defect", "of": {"defect": "Mg on Y's site"}, "method": {"name": "HSE06 supercell at one k-point, with the atoms held where r²SCAN left them after a search in PBEsol, and corrected for its size", "program": "VASP 6.6.1, with our DFT code for the band gap and the permittivities, and pydefect 0.10.1 for the correction", "known_error": "Only two deep acceptors' levels were checked, which were 0.06 and 0.13 eV deeper than measured."}, "notes": ["Charges from +3 to −1 were calculated, in a supercell of 60 atoms whose images lie 9.9 Å apart. There, at one mean-value k-point, away from Γ, VASP relaxed 13 defect structures with PBEsol, and then, with r²SCAN, the best at each charge that the defect held. A relaxation stops, often at its first step in the second functional, once it is predicted to gain under 4 meV more in the first or 8 meV in the second, and that gain is counted. One that runs out of steps may have up to 50 meV left. The size correction (after Kumagai and Oba) uses a static permittivity of 14 to 21 by axis.", "This Mg has no valence electron left to give once the defect's charge is −1, so at +1 the further holes are on the host's atoms, some of which may have formed a new bond. Only the nearest neighbours are listed, so longer bonds may be left out.", "In such a compound of Nb, HSE06's gap may be too wide as well as too narrow, and the levels' depths err with it.", "The remaining notes are on the crystal's structure and ground state.", "A measured crystal that otherwise matches it is reported with a distortion to a lower symmetry, which the calculated one lacks.", "In a wide-gap oxide of Ti, V, Nb, Ta, Mo or W, the gap in r²SCAN is typically 0 to 15% below the measured edge of absorption, by our tests."], "caution": "Some of these results are doubtful; see the notes after them.", "structure": {"origin_choice": 2, "cell": {"a": 5.198, "c": 10.983}, "sites": [["Y", "4a", 0, 0.25, 0.125], ["Nb", "4b", 0, 0.25, 0.625], ["O", "16f", 0.1774, 0, 0.2853]], "relaxed_in": "r²SCAN", "starting_structure": "a calculated one from the Materials Project"}, "values": {"host_band_gap_eV": 5.46, "stable_charges": [2, 1, -1], "transition_levels": [{"charges": "+2/+1", "above_valence_band_eV": 0.82, "below_conduction_band_eV": 4.63}, {"charges": "+1/-1", "above_valence_band_eV": 1.19, "below_conduction_band_eV": 4.27}]}, "ground_state": {"method": "r²SCAN", "program": "our DFT code", "energy_above_hull_meV_per_atom": 0, "magnetic_order": "none"}, "notes_on_the_results": {"notes": ["VASP then ran HSE06 on four of the defect's structures and on the perfect cell, with the atoms held. Those are the states that were stable in r²SCAN or might become so, and the hybrid hasn't tested any other charge. The valence-band top is the perfect cell's highest level, moved by r²SCAN's step from its k-point to the true top, and the gap of 5.5 eV is HSE06's by our DFT code.", "As the Fermi level rises through the gap, the defect's charge goes from +2 to +1, then −1. (+2/+1) lies 0.82 eV above the valence-band top and 4.63 eV below the conduction-band bottom. (+1/−1) lies 1.19 eV above the valence-band top and 4.27 eV below the conduction-band bottom. It takes more than one electron at once (negative U), and there the charge 0 lies 0.53 eV higher.", "Counting from the valence-band top, the study from r²SCAN's energies, in the same gap, has (+2/+1) at 0.85 eV; (+1/−1) at 1.10 eV.", "At a charge of −1, it has 8 O at 2.23 to 2.46 Å, where Y had 8 O at 2.34 to 2.37 Å. At a charge of +1, it has 7 O at 2.11 to 2.56 Å, where Y had 8 O at 2.34 to 2.37 Å (of which 1 O is now 2.84 Å away), and lies 0.4 Å off the site, and one O atom has moved 1.1 Å off its site. At a charge of +2, with one unpaired electron and 86% of the atoms' spin on two O, it has 7 O at 2.03 to 2.41 Å, where Y had 8 O at 2.34 to 2.37 Å (of which 1 O is now 2.87 Å away), and lies 0.5 Å off the site, and one O atom has moved 1.2 Å off its site.", "At a charge of +2, HSE06 leaves a force of 1.6 eV/Å, net of any in the perfect cell, on an atom, so that state might gain up to some tenths of an eV by relaxing.", "Another form of this crystal is 3 meV per atom lower, so this one may be unstable to a distortion that this supercell can't hold."]}, "run_times": {"this_property": ["Our DFT code, r²SCAN single point (12 atoms, 75 k-points): 5 s on 4 vCPUs (AMD EPYC).", "Our DFT code, HSE06 single point with band energies (12 atoms, 32 k-points, bands at 3 k-points): 29 s on 16 vCPUs (AMD EPYC).", "Our DFT code, r²SCAN single point with band energies (12 atoms, 128 k-points, bands at 4 k-points): 8 s on 4 vCPUs (AMD EPYC).", "Our DFT code, r²SCAN DFPT Γ-point phonons, permittivity and Born charges with their ground state (12 atoms, 75 k-points, further k-points of its own for the field's response): 14 s on 16 vCPUs (AMD EPYC).", "pydefect, finite-size charge corrections, 26 runs: 2 to 3 s each on 4 vCPUs (AMD EPYC), summing to 61 s.", "Its runs, timed or not, include those on the perfect crystal, and the semilocal search for the defect's structures."]}}